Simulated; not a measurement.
{"material": "amorphous Y₀.₆P₀.₄O₁.₉ on 4H-SiC", "family": "amorphous insulators on GaN and silicon carbide", "design": {"channel": "4H-SiC", "host": "Y", "guest": "P", "share": 0.4, "nitrogen": 0}, "what": "one periodic stack of amorphous Y₀.₆P₀.₄O₁.₉ and 4H-SiC(0001), with two interfaces", "formula": "Y19C120H24O73P13Si120", "method": "Quenched from the melt with the learned potential PET-MAD, and partly relaxed in r²SCAN with the channel's inner planes held. The barriers use this stack's line-up, HSE06 edges for the channel, and dielectric-dependent PBE0 edges for the vibrating glass. The channel is two mirrored halves, whose backs are capped with hydrogen and face each other across a gap.", "check_against_measurements": {"summary": "Barriers for holes were compared with 18 photoemission values from three groups, mostly of simple oxides on GaN. A change of insulator within one group's values was 0.63 eV off, against 1.03 eV for predicting no change, but among the metal oxides alone it was hardly better than predicting no change. Barriers for electrons failed the same check (1.6 eV off, no better than no change), and oxynitrides, the interface's own dipole and the other properties are unchecked.", "properties": {"barrier for holes": {"bar": "missed, with an error in a change of 0.63 eV, where 0.5 was allowed and predicting no change gives 1.03", "least_change_taken_as_resolved": "0.65 eV"}}, "failed": {"barrier for electrons": "an error in a change of 1.63 eV, against a bar of 0.50 and 1.60 for predicting no change"}}, "known_limit": "Against 12 measured cases on GaN and SiC, ten of this method's conduction edges were within about 0.8 eV, as often high as low. MgO's was about 3 eV too low, and that of an oxide of Al and Ti 1.5 eV too high. So a change in the barrier for electrons between insulators was no better than predicting none.", "caveats": ["By our own rule, a cell is partly crystallised if its cations' strongest Bragg peak is over half a perfect crystal's. Glassy ones have 0.15 to 0.4 of it, and some lie between.", "The hybrid's gaps of these glasses can miss those of real films by about 2 eV either way. Silica's is 9.9 eV against a measured 8.9 (Afanas'ev and Stesmans, 2000), and MgO's barriers on GaN are 2.3 eV for holes and 0.1 for electrons, against a measured 1.2 and 2.8 (Supardan and colleagues, 2019)."], "quench_ps": 13.8, "partly_crystallised": false, "strongest_bragg_peak_of_the_cations": 0.242, "barriers_ev": {"electrons": 1.727, "holes": 2.593}, "r2scan_gap_at_one_k_point_ev": 2.221, "largest_force_left_ev_angstrom": 0.122, "structure_from_learned_potential": {"lattice_angstrom": [[9.228, 5.328, 0.0], [-9.228, 5.328, 0.0], [0.0, 0.0, 44.879]], "sites_fractional": [["Si", 0.996, 0.5029, 0.6126], ["Si", 0.1647, 0.8388, 0.6103], ["Si", 0.9993, 0.0007, 0.6078], ["Si", 0.1681, 0.3346, 0.6122], ["Si", 0.3302, 0.6629, 0.6115], ["Si", 0.3413, 0.166, 0.6114], ["Si", 0.4955, 0.4979, 0.6129], ["Si", 0.6691, 0.8345, 0.6074], ["Si", 0.5004, 0.9931, 0.6088], ["Si", 0.6681, 0.334, 0.6137], ["Si", 0.83, 0.6657, 0.6107], ["Si", 0.8333, 0.1661, 0.6089], ["C", 0.1651, 0.6693, 0.5981], ["C", 0.3347, 0.9988, 0.5962], ["C", 0.1704, 0.1671, 0.5979], ["C", 0.3314, 0.4984, 0.5968], ["C", 0.499, 0.827, 0.5957], ["C", 0.503, 0.3353, 0.5977], ["C", 0.6632, 0.6648, 0.597], ["C", 0.8339, 0.0016, 0.5944], ["C", 0.6668, 0.167, 0.5972], ["C", 0.831, 0.4992, 0.5972], ["C", 0.9972, 0.8331, 0.596], ["C", 0.0003, 0.335, 0.598], ["Si", 0.1662, 0.6671, 0.5552], ["Si", 0.3333, 0.9998, 0.5544], ["Si", 0.1681, 0.1675, 0.5549], ["Si", 0.3331, 0.4996, 0.555], ["Si", 0.4993, 0.8314, 0.554], ["Si", 0.5009, 0.3341, 0.5554], ["Si", 0.6652, 0.6654, 0.5546], ["Si", 0.8333, 0.0004, 0.5531], ["Si", 0.6669, 0.1677, 0.5547], ["Si", 0.8325, 0.4993, 0.5551], ["Si", 0.9995, 0.8328, 0.5541], ["Si", 0.0003, 0.3342, 0.5551], ["C", 0.1667, 0.5, 0.5406], ["C", 0.3333, 0.8333, 0.5406], ["C", 0.1667, 1.0, 0.5406], ["C", 0.3333, 0.3333, 0.5406], ["C", 0.5, 0.6667, 0.5406], ["C", 0.5, 0.1667, 0.5406], ["C", 0.6667, 0.5, 0.5406], ["C", 0.8333, 0.8333, 0.5406], ["C", 0.6667, 1.0, 0.5406], ["C", 0.8333, 0.3333, 0.5406], ["C", 0.0, 0.6667, 0.5406], ["C", 0.0, 0.1667, 0.5406], ["Si", 0.1667, 0.5, 0.4984], ["Si", 0.3333, 0.8333, 0.4984], ["Si", 0.1667, 1.0, 0.4984], ["Si", 0.3333, 0.3333, 0.4984], ["Si", 0.5, 0.6667, 0.4984], ["Si", 0.5, 0.1667, 0.4984], ["Si", 0.6667, 0.5, 0.4984], ["Si", 0.8333, 0.8333, 0.4984], ["Si", 0.6667, 1.0, 0.4984], ["Si", 0.8333, 0.3333, 0.4984], ["Si", 0.0, 0.6667, 0.4984], ["Si", 0.0, 0.1667, 0.4984], ["C", 0.1667, 0.6667, 0.4844], ["C", 0.3333, 0.0, 0.4844], ["C", 0.1667, 0.1667, 0.4844], ["C", 0.3333, 0.5, 0.4844], ["C", 0.5, 0.8333, 0.4844], ["C", 0.5, 0.3333, 0.4844], ["C", 0.6667, 0.6667, 0.4844], ["C", 0.8333, 0.0, 0.4844], ["C", 0.6667, 0.1667, 0.4844], ["C", 0.8333, 0.5, 0.4844], ["C", 0.0, 0.8333, 0.4844], ["C", 0.0, 0.3333, 0.4844], ["Si", 0.1667, 0.6667, 0.4423], ["Si", 0.3333, 0.0, 0.4423], ["Si", 0.1667, 0.1667, 0.4423], ["Si", 0.3333, 0.5, 0.4423], ["Si", 0.5, 0.8333, 0.4423], ["Si", 0.5, 0.3333, 0.4423], ["Si", 0.6667, 0.6667, 0.4423], ["Si", 0.8333, 0.0, 0.4423], ["Si", 0.6667, 0.1667, 0.4423], ["Si", 0.8333, 0.5, 0.4423], ["Si", 0.0, 0.8333, 0.4423], ["Si", 0.0, 0.3333, 0.4423], ["C", 1.0, 0.5, 0.4284], ["C", 0.1667, 0.8333, 0.4284], ["C", 0.0, 0.0, 0.4284], ["C", 0.1667, 0.3333, 0.4284], ["C", 0.3333, 0.6667, 0.4284], ["C", 0.3333, 0.1667, 0.4284], ["C", 0.5, 0.5, 0.4284], ["C", 0.6667, 0.8333, 0.4284], ["C", 0.5, 1.0, 0.4284], ["C", 0.6667, 0.3333, 0.4284], ["C", 0.8333, 0.6667, 0.4284], ["C", 0.8333, 0.1667, 0.4284], ["Si", 1.0, 0.5, 0.3862], ["Si", 0.1667, 0.8333, 0.3862], ["Si", 0.0, 0.0, 0.3862], ["Si", 0.1667, 0.3333, 0.3862], ["Si", 0.3333, 0.6667, 0.3862], ["Si", 0.3333, 0.1667, 0.3862], ["Si", 0.5, 0.5, 0.3862], ["Si", 0.6667, 0.8333, 0.3862], ["Si", 0.5, 1.0, 0.3862], ["Si", 0.6667, 0.3333, 0.3862], ["Si", 0.8333, 0.6667, 0.3862], ["Si", 0.8333, 0.1667, 0.3862], ["C", 0.1667, 0.6667, 0.3722], ["C", 0.3333, 0.0, 0.3722], ["C", 0.1667, 0.1667, 0.3722], ["C", 0.3333, 0.5, 0.3722], ["C", 0.5, 0.8333, 0.3722], ["C", 0.5, 0.3333, 0.3722], ["C", 0.6667, 0.6667, 0.3722], ["C", 0.8333, 0.0, 0.3722], ["C", 0.6667, 0.1667, 0.3722], ["C", 0.8333, 0.5, 0.3722], ["C", 0.0, 0.8333, 0.3722], ["C", 0.0, 0.3333, 0.3722], ["H", 0.1667, 0.6667, 0.3483], ["H", 0.3333, 0.0, 0.3483], ["H", 0.1667, 0.1667, 0.3483], ["H", 0.3333, 0.5, 0.3483], ["H", 0.5, 0.8333, 0.3483], ["H", 0.5, 0.3333, 0.3483], ["H", 0.6667, 0.6667, 0.3483], ["H", 0.8333, 0.0, 0.3483], ["H", 0.6667, 0.1667, 0.3483], ["H", 0.8333, 0.5, 0.3483], ["H", 0.0, 0.8333, 0.3483], ["H", 0.0, 0.3333, 0.3483], ["Si", 0.0007, 0.5032, 0.9999], ["Si", 0.1707, 0.8426, 0.9998], ["Si", 0.0082, 0.0147, 0.9976], ["Si", 0.1712, 0.3443, 0.0006], ["Si", 0.3332, 0.6706, 0.9979], ["Si", 0.3379, 0.1732, 0.0077], ["Si", 0.5041, 0.5098, 0.9985], ["Si", 0.6736, 0.8374, 0.9966], ["Si", 0.509, 0.0086, 1.0], ["Si", 0.6731, 0.3374, 0.0008], ["Si", 0.839, 0.6742, 0.9989], ["Si", 0.8354, 0.1731, 0.0019], ["C", 0.1686, 0.6729, 0.0137], ["C", 0.3408, 0.0069, 0.014], ["C", 0.1717, 0.1746, 0.0142], ["C", 0.3381, 0.5081, 0.0143], ["C", 0.5042, 0.8386, 0.0116], ["C", 0.5056, 0.3404, 0.013], ["C", 0.6707, 0.6722, 0.0134], ["C", 0.8383, 0.0059, 0.0126], ["C", 0.6692, 0.1716, 0.0159], ["C", 0.8347, 0.5047, 0.014], ["C", 0.0048, 0.845, 0.013], ["C", 0.0019, 0.3374, 0.0148], ["Si", 0.1668, 0.6672, 0.0555], ["Si", 0.3346, 0.0001, 0.0568], ["Si", 0.1664, 0.1673, 0.0568], ["Si", 0.3344, 0.5025, 0.0558], ["Si", 0.501, 0.8337, 0.0549], ["Si", 0.5017, 0.3355, 0.0566], ["Si", 0.6672, 0.6682, 0.0553], ["Si", 0.834, 0.9999, 0.0553], ["Si", 0.6673, 0.1673, 0.057], ["Si", 0.8338, 0.501, 0.0559], ["Si", 0.0, 0.8352, 0.0553], ["Si", 0.0004, 0.3345, 0.0563], ["C", 0.1667, 0.5, 0.07], ["C", 0.3333, 0.8333, 0.07], ["C", 0.1667, 1.0, 0.07], ["C", 0.3333, 0.3333, 0.07], ["C", 0.5, 0.6667, 0.07], ["C", 0.5, 0.1667, 0.07], ["C", 0.6667, 0.5, 0.07], ["C", 0.8333, 0.8333, 0.07], ["C", 0.6667, 1.0, 0.07], ["C", 0.8333, 0.3333, 0.07], ["C", 0.0, 0.6667, 0.07], ["C", 0.0, 0.1667, 0.07], ["Si", 0.1667, 0.5, 0.1122], ["Si", 0.3333, 0.8333, 0.1122], ["Si", 0.1667, 1.0, 0.1122], ["Si", 0.3333, 0.3333, 0.1122], ["Si", 0.5, 0.6667, 0.1122], ["Si", 0.5, 0.1667, 0.1122], ["Si", 0.6667, 0.5, 0.1122], ["Si", 0.8333, 0.8333, 0.1122], ["Si", 0.6667, 1.0, 0.1122], ["Si", 0.8333, 0.3333, 0.1122], ["Si", 0.0, 0.6667, 0.1122], ["Si", 0.0, 0.1667, 0.1122], ["C", 0.1667, 0.6667, 0.1263], ["C", 0.3333, 0.0, 0.1263], ["C", 0.1667, 0.1667, 0.1263], ["C", 0.3333, 0.5, 0.1263], ["C", 0.5, 0.8333, 0.1263], ["C", 0.5, 0.3333, 0.1263], ["C", 0.6667, 0.6667, 0.1263], ["C", 0.8333, 0.0, 0.1263], ["C", 0.6667, 0.1667, 0.1263], ["C", 0.8333, 0.5, 0.1263], ["C", 0.0, 0.8333, 0.1263], ["C", 0.0, 0.3333, 0.1263], ["Si", 0.1667, 0.6667, 0.1683], ["Si", 0.3333, 0.0, 0.1683], ["Si", 0.1667, 0.1667, 0.1683], ["Si", 0.3333, 0.5, 0.1683], ["Si", 0.5, 0.8333, 0.1683], ["Si", 0.5, 0.3333, 0.1683], ["Si", 0.6667, 0.6667, 0.1683], ["Si", 0.8333, 0.0, 0.1683], ["Si", 0.6667, 0.1667, 0.1683], ["Si", 0.8333, 0.5, 0.1683], ["Si", 0.0, 0.8333, 0.1683], ["Si", 0.0, 0.3333, 0.1683], ["C", 1.0, 0.5, 0.1822], ["C", 0.1667, 0.8333, 0.1822], ["C", 0.0, 0.0, 0.1822], ["C", 0.1667, 0.3333, 0.1822], ["C", 0.3333, 0.6667, 0.1822], ["C", 0.3333, 0.1667, 0.1822], ["C", 0.5, 0.5, 0.1822], ["C", 0.6667, 0.8333, 0.1822], ["C", 0.5, 1.0, 0.1822], ["C", 0.6667, 0.3333, 0.1822], ["C", 0.8333, 0.6667, 0.1822], ["C", 0.8333, 0.1667, 0.1822], ["Si", 1.0, 0.5, 0.2244], ["Si", 0.1667, 0.8333, 0.2244], ["Si", 0.0, 0.0, 0.2244], ["Si", 0.1667, 0.3333, 0.2244], ["Si", 0.3333, 0.6667, 0.2244], ["Si", 0.3333, 0.1667, 0.2244], ["Si", 0.5, 0.5, 0.2244], ["Si", 0.6667, 0.8333, 0.2244], ["Si", 0.5, 1.0, 0.2244], ["Si", 0.6667, 0.3333, 0.2244], ["Si", 0.8333, 0.6667, 0.2244], ["Si", 0.8333, 0.1667, 0.2244], ["C", 0.1667, 0.6667, 0.2385], ["C", 0.3333, 0.0, 0.2385], ["C", 0.1667, 0.1667, 0.2385], ["C", 0.3333, 0.5, 0.2385], ["C", 0.5, 0.8333, 0.2385], ["C", 0.5, 0.3333, 0.2385], ["C", 0.6667, 0.6667, 0.2385], ["C", 0.8333, 0.0, 0.2385], ["C", 0.6667, 0.1667, 0.2385], ["C", 0.8333, 0.5, 0.2385], ["C", 0.0, 0.8333, 0.2385], ["C", 0.0, 0.3333, 0.2385], ["H", 0.1667, 0.6667, 0.2623], ["H", 0.3333, 0.0, 0.2623], ["H", 0.1667, 0.1667, 0.2623], ["H", 0.3333, 0.5, 0.2623], ["H", 0.5, 0.8333, 0.2623], ["H", 0.5, 0.3333, 0.2623], ["H", 0.6667, 0.6667, 0.2623], ["H", 0.8333, 0.0, 0.2623], ["H", 0.6667, 0.1667, 0.2623], ["H", 0.8333, 0.5, 0.2623], ["H", 0.0, 0.8333, 0.2623], ["H", 0.0, 0.3333, 0.2623], ["O", 0.7036, 0.4533, 0.8219], ["O", 0.8815, 0.6743, 0.8566], ["O", 0.8332, 0.1361, 0.6469], ["O", 0.0025, 0.9703, 0.9115], ["O", 0.1506, 0.3166, 0.706], ["O", 0.8087, 0.8529, 0.7502], ["O", 0.2104, 0.2275, 0.9156], ["O", 0.163, 0.0431, 0.6916], ["O", 0.8369, 0.6107, 0.7388], ["O", 0.5335, 0.7749, 0.7634], ["O", 0.5497, 0.8677, 0.8181], ["Y", 0.1198, 0.4684, 0.8027], ["O", 0.1306, 0.8137, 0.8221], ["O", 0.6939, 0.1836, 0.9171], ["O", 0.3603, 0.1627, 0.6475], ["Y", 0.9249, 0.1192, 0.8113], ["Y", 0.2157, 0.2789, 0.8595], ["O", 0.4806, 0.1392, 0.8112], ["Y", 0.8976, 0.2683, 0.8828], ["O", 0.974, 0.6932, 0.9072], ["O", 0.0321, 0.0589, 0.9615], ["P", 0.4556, 0.7656, 0.7933], ["O", 0.2882, 0.9013, 0.6917], ["O", 0.6716, 0.2071, 0.7236], ["Y", 0.7811, 0.5418, 0.6834], ["P", 0.8497, 0.5823, 0.8882], ["O", 0.1511, 0.4657, 0.8545], ["P", 0.0966, 0.933, 0.8183], ["O", 0.7091, 0.5662, 0.8995], ["P", 0.1427, 0.2831, 0.7398], ["Y", 0.1368, 0.4967, 0.6807], ["O", 0.0088, 0.13, 0.7452], ["P", 0.5415, 0.2232, 0.734], ["O", 0.9403, 0.4911, 0.7717], ["O", 0.6723, 0.3282, 0.6504], ["Y", 0.1249, 0.6782, 0.9386], ["O", 0.9615, 0.183, 0.9205], ["Y", 0.3792, 0.9287, 0.83], ["Y", 0.8011, 0.7782, 0.9277], ["O", 0.6155, 0.6078, 0.7034], ["Y", 0.7451, 0.0168, 0.7375], ["O", 0.172, 0.3375, 0.6486], ["O", 0.1654, 0.2794, 0.81], ["P", 0.5859, 0.4909, 0.822], ["O", 0.4838, 0.4945, 0.6493], ["Y", 0.7213, 0.2821, 0.7953], ["P", 0.152, 0.9007, 0.6801], ["P", 0.9662, 0.5827, 0.7434], ["O", 0.9229, 0.8776, 0.8255], ["O", 0.8075, 0.1749, 0.9655], ["Y", 0.5283, 0.1034, 0.6784], ["O", 0.177, 0.5533, 0.9061], ["O", 0.4134, 0.0751, 0.7425], ["O", 0.3174, 0.7381, 0.8654], ["O", 0.5052, 0.971, 0.6439], ["O", 0.7769, 0.837, 0.8736], ["O", 0.5359, 0.0414, 0.9627], ["Y", 0.3489, 0.8231, 0.7333], ["O", 0.8441, 0.9962, 0.6918], ["O", 0.3496, 0.824, 0.7852], ["O", 0.3257, 0.6539, 0.6478], ["O", 0.3593, 0.6109, 0.8039], ["O", 0.1967, 0.0616, 0.8382], ["Y", 0.5093, 0.7158, 0.6803], ["O", 0.1109, 0.9925, 0.7865], ["Y", 0.0184, 0.914, 0.737], ["O", 0.8226, 0.6684, 0.6462], ["O", 0.9708, 0.5097, 0.7139], ["O", 0.7002, 0.8634, 0.6459], ["O", 0.1915, 0.866, 0.9646], ["P", 0.2616, 0.5844, 0.8762], ["O", 0.5038, 0.2827, 0.7054], ["O", 0.5542, 0.9222, 0.7063], ["O", 0.3198, 0.6598, 0.9617], ["P", 0.8072, 0.7634, 0.8495], ["P", 0.0544, 0.1143, 0.9268], ["O", 0.1286, 0.3967, 0.7572], ["O", 0.0097, 0.7835, 0.6939], ["O", 0.9013, 0.3055, 0.823], ["O", 0.527, 0.4932, 0.791], ["O", 0.8542, 0.6826, 0.9635], ["Y", 0.326, 0.4772, 0.9348], ["O", 0.7593, 0.1097, 0.7799], ["O", 0.9733, 0.0014, 0.645], ["O", 0.4522, 0.3862, 0.8398], ["Y", 0.3222, 0.2944, 0.6788], ["O", 0.3704, 0.5316, 0.8832], ["O", 0.6906, 0.8392, 0.961], ["Y", 0.6414, 0.6297, 0.75], ["O", 0.6695, 0.3099, 0.9636], ["O", 0.1024, 0.7353, 0.7472], ["P", 0.8409, 0.002, 0.6589], ["O", 0.5818, 0.3297, 0.7599], ["O", 0.2799, 0.2745, 0.7471], ["P", 0.678, 0.1774, 0.95], ["O", 0.5001, 0.5043, 0.9628], ["O", 0.9903, 0.5079, 0.6486], ["O", 0.9826, 0.155, 0.8586], ["O", 0.1694, 0.3447, 0.9654], ["O", 0.1497, 0.87, 0.6463], ["O", 0.3203, 0.6368, 0.7085], ["Y", 0.3475, 0.2351, 0.7918], ["O", 0.8595, 0.4515, 0.8804], ["O", 0.9928, 0.4975, 0.9644], ["O", 0.6633, 0.6613, 0.8319]]}, "structure_after_r2scan": {"lattice_angstrom": [[9.228, 5.328, 0.0], [-9.228, 5.328, 0.0], [0.0, 0.0, 44.879]], "sites_fractional": [["Si", 0.9951, 0.5005, 0.6118], ["Si", 0.1645, 0.8375, 0.6099], ["Si", 0.9967, 0.9986, 0.6082], ["Si", 0.1684, 0.3319, 0.612], ["Si", 0.3279, 0.6602, 0.6114], ["Si", 0.3381, 0.1651, 0.6119], ["Si", 0.4954, 0.4977, 0.6121], ["Si", 0.6656, 0.8318, 0.6073], ["Si", 0.4964, 0.9911, 0.6089], ["Si", 0.6647, 0.3291, 0.6133], ["Si", 0.8284, 0.6648, 0.6106], ["Si", 0.8303, 0.1631, 0.6089], ["C", 0.1635, 0.6675, 0.5979], ["C", 0.3328, 0.9984, 0.5962], ["C", 0.1673, 0.1643, 0.5977], ["C", 0.3301, 0.4968, 0.5964], ["C", 0.4965, 0.8256, 0.5957], ["C", 0.5013, 0.3334, 0.5977], ["C", 0.6629, 0.6642, 0.5965], ["C", 0.8316, 0.9994, 0.5945], ["C", 0.6645, 0.164, 0.5971], ["C", 0.8293, 0.4971, 0.5973], ["C", 0.9963, 0.832, 0.5962], ["C", 0.9989, 0.3326, 0.5983], ["Si", 0.166, 0.6668, 0.5551], ["Si", 0.3331, 1.0, 0.5544], ["Si", 0.1676, 0.1667, 0.555], ["Si", 0.3329, 0.4993, 0.5548], ["Si", 0.4988, 0.8309, 0.5541], ["Si", 0.5006, 0.3336, 0.5554], ["Si", 0.6652, 0.6654, 0.5545], ["Si", 0.833, 1.0, 0.5533], ["Si", 0.6664, 0.167, 0.5547], ["Si", 0.832, 0.499, 0.5551], ["Si", 0.9993, 0.8329, 0.5543], ["Si", 0.0, 0.3336, 0.5551], ["C", 0.1667, 0.5, 0.5406], ["C", 0.3333, 0.8333, 0.5406], ["C", 0.1667, 1.0, 0.5406], ["C", 0.3333, 0.3333, 0.5406], ["C", 0.5, 0.6667, 0.5406], ["C", 0.5, 0.1667, 0.5406], ["C", 0.6667, 0.5, 0.5406], ["C", 0.8333, 0.8333, 0.5406], ["C", 0.6667, 1.0, 0.5406], ["C", 0.8333, 0.3333, 0.5406], ["C", 0.0, 0.6667, 0.5406], ["C", 0.0, 0.1667, 0.5406], ["Si", 0.1667, 0.5, 0.4984], ["Si", 0.3333, 0.8333, 0.4984], ["Si", 0.1667, 1.0, 0.4984], ["Si", 0.3333, 0.3333, 0.4984], ["Si", 0.5, 0.6667, 0.4984], ["Si", 0.5, 0.1667, 0.4984], ["Si", 0.6667, 0.5, 0.4984], ["Si", 0.8333, 0.8333, 0.4984], ["Si", 0.6667, 1.0, 0.4984], ["Si", 0.8333, 0.3333, 0.4984], ["Si", 0.0, 0.6667, 0.4984], ["Si", 0.0, 0.1667, 0.4984], ["C", 0.1667, 0.6667, 0.4844], ["C", 0.3333, 0.0, 0.4844], ["C", 0.1667, 0.1667, 0.4844], ["C", 0.3333, 0.5, 0.4844], ["C", 0.5, 0.8333, 0.4844], ["C", 0.5, 0.3333, 0.4844], ["C", 0.6667, 0.6667, 0.4844], ["C", 0.8333, 0.0, 0.4844], ["C", 0.6667, 0.1667, 0.4844], ["C", 0.8333, 0.5, 0.4844], ["C", 0.0, 0.8333, 0.4844], ["C", 0.0, 0.3333, 0.4844], ["Si", 0.1667, 0.6667, 0.4423], ["Si", 0.3333, 0.0, 0.4423], ["Si", 0.1667, 0.1667, 0.4423], ["Si", 0.3333, 0.5, 0.4423], ["Si", 0.5, 0.8333, 0.4423], ["Si", 0.5, 0.3333, 0.4423], ["Si", 0.6667, 0.6667, 0.4423], ["Si", 0.8333, 0.0, 0.4423], ["Si", 0.6667, 0.1667, 0.4423], ["Si", 0.8333, 0.5, 0.4423], ["Si", 0.0, 0.8333, 0.4423], ["Si", 0.0, 0.3333, 0.4423], ["C", 1.0, 0.5, 0.4284], ["C", 0.1667, 0.8333, 0.4284], ["C", 0.0, 0.0, 0.4284], ["C", 0.1667, 0.3333, 0.4284], ["C", 0.3333, 0.6667, 0.4284], ["C", 0.3333, 0.1667, 0.4284], ["C", 0.5, 0.5, 0.4284], ["C", 0.6667, 0.8333, 0.4284], ["C", 0.5, 1.0, 0.4284], ["C", 0.6667, 0.3333, 0.4284], ["C", 0.8333, 0.6667, 0.4284], ["C", 0.8333, 0.1667, 0.4284], ["Si", 1.0, 0.5, 0.3862], ["Si", 0.1667, 0.8333, 0.3862], ["Si", 0.0, 0.0, 0.3862], ["Si", 0.1667, 0.3333, 0.3862], ["Si", 0.3333, 0.6667, 0.3862], ["Si", 0.3333, 0.1667, 0.3862], ["Si", 0.5, 0.5, 0.3862], ["Si", 0.6667, 0.8333, 0.3862], ["Si", 0.5, 1.0, 0.3862], ["Si", 0.6667, 0.3333, 0.3862], ["Si", 0.8333, 0.6667, 0.3862], ["Si", 0.8333, 0.1667, 0.3862], ["C", 0.1667, 0.6667, 0.3722], ["C", 0.3333, 0.0, 0.3722], ["C", 0.1667, 0.1667, 0.3722], ["C", 0.3333, 0.5, 0.3722], ["C", 0.5, 0.8333, 0.3722], ["C", 0.5, 0.3333, 0.3722], ["C", 0.6667, 0.6667, 0.3722], ["C", 0.8333, 0.0, 0.3722], ["C", 0.6667, 0.1667, 0.3722], ["C", 0.8333, 0.5, 0.3722], ["C", 0.0, 0.8333, 0.3722], ["C", 0.0, 0.3333, 0.3722], ["H", 0.1667, 0.6667, 0.3483], ["H", 0.3333, 0.0, 0.3483], ["H", 0.1667, 0.1667, 0.3483], ["H", 0.3333, 0.5, 0.3483], ["H", 0.5, 0.8333, 0.3483], ["H", 0.5, 0.3333, 0.3483], ["H", 0.6667, 0.6667, 0.3483], ["H", 0.8333, 0.0, 0.3483], ["H", 0.6667, 0.1667, 0.3483], ["H", 0.8333, 0.5, 0.3483], ["H", 0.0, 0.8333, 0.3483], ["H", 0.0, 0.3333, 0.3483], ["Si", 0.9994, 0.5, 0.9996], ["Si", 0.1682, 0.8356, 0.9994], ["Si", 0.0068, 0.0066, 0.9987], ["Si", 0.1674, 0.3371, 0.0009], ["Si", 0.3309, 0.6642, 0.9973], ["Si", 0.3351, 0.1688, 0.0077], ["Si", 0.5022, 0.5046, 0.9986], ["Si", 0.6713, 0.833, 0.9968], ["Si", 0.5053, 0.003, 0.0007], ["Si", 0.6701, 0.3328, 0.001], ["Si", 0.8363, 0.669, 0.9991], ["Si", 0.8336, 0.1692, 0.0023], ["C", 0.1678, 0.6682, 0.0136], ["C", 0.3373, 0.0022, 0.0139], ["C", 0.169, 0.1694, 0.0149], ["C", 0.3357, 0.5027, 0.0139], ["C", 0.5014, 0.8333, 0.0115], ["C", 0.5034, 0.3362, 0.0132], ["C", 0.6686, 0.668, 0.0135], ["C", 0.837, 0.0021, 0.0126], ["C", 0.6669, 0.1673, 0.0161], ["C", 0.833, 0.5004, 0.0139], ["C", 0.0031, 0.8385, 0.0133], ["C", 0.0001, 0.3343, 0.0147], ["Si", 0.1666, 0.6663, 0.0554], ["Si", 0.3338, 0.9995, 0.0568], ["Si", 0.1662, 0.1667, 0.0571], ["Si", 0.334, 0.5016, 0.0556], ["Si", 0.5003, 0.8325, 0.0548], ["Si", 0.5011, 0.3347, 0.0567], ["Si", 0.6667, 0.6673, 0.0553], ["Si", 0.8338, 0.9993, 0.0554], ["Si", 0.6669, 0.1667, 0.0571], ["Si", 0.8334, 0.5, 0.0558], ["Si", 0.9998, 0.8339, 0.0554], ["Si", 0.0001, 0.3341, 0.0563], ["C", 0.1667, 0.5, 0.07], ["C", 0.3333, 0.8333, 0.07], ["C", 0.1667, 1.0, 0.07], ["C", 0.3333, 0.3333, 0.07], ["C", 0.5, 0.6667, 0.07], ["C", 0.5, 0.1667, 0.07], ["C", 0.6667, 0.5, 0.07], ["C", 0.8333, 0.8333, 0.07], ["C", 0.6667, 1.0, 0.07], ["C", 0.8333, 0.3333, 0.07], ["C", 0.0, 0.6667, 0.07], ["C", 0.0, 0.1667, 0.07], ["Si", 0.1667, 0.5, 0.1122], ["Si", 0.3333, 0.8333, 0.1122], ["Si", 0.1667, 1.0, 0.1122], ["Si", 0.3333, 0.3333, 0.1122], ["Si", 0.5, 0.6667, 0.1122], ["Si", 0.5, 0.1667, 0.1122], ["Si", 0.6667, 0.5, 0.1122], ["Si", 0.8333, 0.8333, 0.1122], ["Si", 0.6667, 1.0, 0.1122], ["Si", 0.8333, 0.3333, 0.1122], ["Si", 0.0, 0.6667, 0.1122], ["Si", 0.0, 0.1667, 0.1122], ["C", 0.1667, 0.6667, 0.1263], ["C", 0.3333, 0.0, 0.1263], ["C", 0.1667, 0.1667, 0.1263], ["C", 0.3333, 0.5, 0.1263], ["C", 0.5, 0.8333, 0.1263], ["C", 0.5, 0.3333, 0.1263], ["C", 0.6667, 0.6667, 0.1263], ["C", 0.8333, 0.0, 0.1263], ["C", 0.6667, 0.1667, 0.1263], ["C", 0.8333, 0.5, 0.1263], ["C", 0.0, 0.8333, 0.1263], ["C", 0.0, 0.3333, 0.1263], ["Si", 0.1667, 0.6667, 0.1683], ["Si", 0.3333, 0.0, 0.1683], ["Si", 0.1667, 0.1667, 0.1683], ["Si", 0.3333, 0.5, 0.1683], ["Si", 0.5, 0.8333, 0.1683], ["Si", 0.5, 0.3333, 0.1683], ["Si", 0.6667, 0.6667, 0.1683], ["Si", 0.8333, 0.0, 0.1683], ["Si", 0.6667, 0.1667, 0.1683], ["Si", 0.8333, 0.5, 0.1683], ["Si", 0.0, 0.8333, 0.1683], ["Si", 0.0, 0.3333, 0.1683], ["C", 1.0, 0.5, 0.1822], ["C", 0.1667, 0.8333, 0.1822], ["C", 0.0, 0.0, 0.1822], ["C", 0.1667, 0.3333, 0.1822], ["C", 0.3333, 0.6667, 0.1822], ["C", 0.3333, 0.1667, 0.1822], ["C", 0.5, 0.5, 0.1822], ["C", 0.6667, 0.8333, 0.1822], ["C", 0.5, 1.0, 0.1822], ["C", 0.6667, 0.3333, 0.1822], ["C", 0.8333, 0.6667, 0.1822], ["C", 0.8333, 0.1667, 0.1822], ["Si", 1.0, 0.5, 0.2244], ["Si", 0.1667, 0.8333, 0.2244], ["Si", 0.0, 0.0, 0.2244], ["Si", 0.1667, 0.3333, 0.2244], ["Si", 0.3333, 0.6667, 0.2244], ["Si", 0.3333, 0.1667, 0.2244], ["Si", 0.5, 0.5, 0.2244], ["Si", 0.6667, 0.8333, 0.2244], ["Si", 0.5, 1.0, 0.2244], ["Si", 0.6667, 0.3333, 0.2244], ["Si", 0.8333, 0.6667, 0.2244], ["Si", 0.8333, 0.1667, 0.2244], ["C", 0.1667, 0.6667, 0.2385], ["C", 0.3333, 0.0, 0.2385], ["C", 0.1667, 0.1667, 0.2385], ["C", 0.3333, 0.5, 0.2385], ["C", 0.5, 0.8333, 0.2385], ["C", 0.5, 0.3333, 0.2385], ["C", 0.6667, 0.6667, 0.2385], ["C", 0.8333, 0.0, 0.2385], ["C", 0.6667, 0.1667, 0.2385], ["C", 0.8333, 0.5, 0.2385], ["C", 0.0, 0.8333, 0.2385], ["C", 0.0, 0.3333, 0.2385], ["H", 0.1667, 0.6667, 0.2623], ["H", 0.3333, 0.0, 0.2623], ["H", 0.1667, 0.1667, 0.2623], ["H", 0.3333, 0.5, 0.2623], ["H", 0.5, 0.8333, 0.2623], ["H", 0.5, 0.3333, 0.2623], ["H", 0.6667, 0.6667, 0.2623], ["H", 0.8333, 0.0, 0.2623], ["H", 0.6667, 0.1667, 0.2623], ["H", 0.8333, 0.5, 0.2623], ["H", 0.0, 0.8333, 0.2623], ["H", 0.0, 0.3333, 0.2623], ["O", 0.6788, 0.4159, 0.8186], ["O", 0.8557, 0.6359, 0.8579], ["O", 0.8247, 0.1305, 0.6471], ["O", 0.9955, 0.9391, 0.9129], ["O", 0.1398, 0.2903, 0.7059], ["O", 0.7859, 0.7939, 0.7426], ["O", 0.1966, 0.2018, 0.9156], ["O", 0.1453, 0.0192, 0.6922], ["O", 0.7968, 0.5422, 0.7305], ["O", 0.5214, 0.7323, 0.7657], ["O", 0.5174, 0.8184, 0.8202], ["Y", 0.0864, 0.4288, 0.8012], ["O", 0.1079, 0.7793, 0.8223], ["O", 0.6848, 0.1686, 0.9181], ["O", 0.3555, 0.1659, 0.6477], ["Y", 0.8987, 0.0859, 0.8165], ["Y", 0.1982, 0.2523, 0.8596], ["O", 0.4544, 0.0952, 0.8119], ["Y", 0.9021, 0.2615, 0.8905], ["O", 0.9562, 0.6525, 0.9074], ["O", 0.0404, 0.0389, 0.9625], ["P", 0.432, 0.7229, 0.7936], ["O", 0.2993, 0.9055, 0.6916], ["O", 0.6165, 0.1435, 0.7344], ["Y", 0.8241, 0.5252, 0.6773], ["P", 0.8248, 0.5459, 0.8898], ["O", 0.1278, 0.4398, 0.8532], ["P", 0.0686, 0.8951, 0.8187], ["O", 0.6896, 0.5384, 0.9021], ["P", 0.1174, 0.2466, 0.7391], ["Y", 0.128, 0.4694, 0.6799], ["O", 0.9848, 0.0908, 0.7428], ["P", 0.4888, 0.1724, 0.7383], ["O", 0.8965, 0.4384, 0.7688], ["O", 0.6733, 0.3199, 0.6503], ["Y", 0.129, 0.6686, 0.9368], ["O", 0.9422, 0.1404, 0.9241], ["Y", 0.3556, 0.8877, 0.8304], ["Y", 0.7828, 0.756, 0.9284], ["O", 0.5034, 0.5226, 0.7068], ["Y", 0.7224, 0.9624, 0.7404], ["O", 0.1753, 0.3322, 0.6483], ["O", 0.1362, 0.2424, 0.8113], ["P", 0.5615, 0.4532, 0.8213], ["O", 0.4874, 0.5007, 0.6482], ["Y", 0.691, 0.2321, 0.7928], ["P", 0.1568, 0.8913, 0.68], ["P", 0.9321, 0.5323, 0.7409], ["O", 0.8933, 0.8348, 0.8258], ["O", 0.8035, 0.172, 0.966], ["Y", 0.5396, 0.0893, 0.6806], ["O", 0.1306, 0.4897, 0.9065], ["O", 0.3507, 0.0363, 0.7488], ["O", 0.2808, 0.7043, 0.8718], ["O", 0.4966, 0.9673, 0.6439], ["O", 0.7557, 0.8039, 0.8742], ["O", 0.5302, 0.0328, 0.9633], ["Y", 0.3247, 0.7972, 0.7332], ["O", 0.8254, 0.9883, 0.6918], ["O", 0.3349, 0.7901, 0.784], ["O", 0.3183, 0.6463, 0.6475], ["O", 0.3252, 0.5698, 0.8034], ["O", 0.1624, 0.0249, 0.8387], ["Y", 0.4906, 0.6921, 0.6805], ["O", 0.0797, 0.9528, 0.7869], ["Y", 0.0099, 0.8884, 0.736], ["O", 0.821, 0.6665, 0.6463], ["O", 0.9599, 0.4664, 0.7123], ["O", 0.6909, 0.8561, 0.6458], ["O", 0.188, 0.8502, 0.9641], ["P", 0.2274, 0.5454, 0.8774], ["O", 0.4705, 0.2253, 0.7074], ["O", 0.5379, 0.8908, 0.708], ["O", 0.3158, 0.6458, 0.9609], ["P", 0.781, 0.7238, 0.8506], ["P", 0.046, 0.0837, 0.9281], ["O", 0.0925, 0.3535, 0.7566], ["O", 0.024, 0.7574, 0.6934], ["O", 0.876, 0.2735, 0.8203], ["O", 0.4993, 0.4654, 0.7917], ["O", 0.8472, 0.6737, 0.9637], ["Y", 0.3182, 0.4541, 0.9353], ["O", 0.7355, 0.0538, 0.7829], ["O", 0.965, 0.9965, 0.6455], ["O", 0.4298, 0.3458, 0.8395], ["Y", 0.3413, 0.3075, 0.6807], ["O", 0.3423, 0.4999, 0.8837], ["O", 0.6854, 0.8318, 0.9611], ["Y", 0.6063, 0.5672, 0.7479], ["O", 0.6625, 0.3023, 0.9637], ["O", 0.061, 0.6862, 0.7475], ["P", 0.8308, 0.9945, 0.659], ["O", 0.5343, 0.2924, 0.7616], ["O", 0.2521, 0.2403, 0.749], ["P", 0.6707, 0.1687, 0.951], ["O", 0.4977, 0.4962, 0.9627], ["O", 0.9863, 0.5023, 0.6484], ["O", 0.9657, 0.1403, 0.8627], ["O", 0.1613, 0.3277, 0.9657], ["O", 0.1541, 0.865, 0.6462], ["O", 0.294, 0.6196, 0.7075], ["Y", 0.3171, 0.1925, 0.7925], ["O", 0.8216, 0.4101, 0.8806], ["O", 0.9946, 0.4965, 0.9641], ["O", 0.6363, 0.6194, 0.834]]}, "definitions": "The barrier for holes is the channel's valence edge less the insulator's, and that for electrons is the insulator's conduction edge less the channel's. By our own rule, the glass's valence edge passes over one filled level for every 20 anions, which in oxides usually puts it 0.2 to 0.7 eV under the highest, and with nitrogen can put it further. Its conduction edge passes over up to as many empty levels that are spread over fewer than ten atoms.", "run_times": ["r²SCAN and HSE06 on the channel's crystal (8 atoms): 8 s on 16 vCPUs (Intel Xeon).", "melt, quench and vibrations of the glass with PET-MAD, 6 runs (104 atoms): 1,890 to 2,633 s each on 4 vCPUs (AMD EPYC).", "r²SCAN relaxation of the glass in the DFT code, 6 runs (104 atoms): 141 to 347 s each on 16 vCPUs (AMD EPYC, Intel Xeon).", "levels of the glass in the DFT code, once with HSE06 and twice with dielectric-dependent PBE0, 6 runs (104 atoms): 183 to 404 s each on 16 vCPUs (AMD EPYC, Intel Xeon).", "melt and quench of the insulator on the channel with PET-MAD, 10 runs (273 atoms): 1,153 to 1,416 s each on 16 vCPUs (AMD EPYC).", "r²SCAN relaxation of the stack in the DFT code, 10 runs (369 atoms): 202 to 461 s each on 16 vCPUs (AMD EPYC, Intel Xeon)."]}